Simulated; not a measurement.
{"series": "recombinative desorption, as the site changes (reaction: H* + H* → H₂(g); crystal: Si; face: (001)-2×1; cover of the other sites: none; a guest atom: with one Ge atom in the nearest like top site that isn't bonded to the site)", "what_changes": "the site", "about": "These values are gathered from the members' own records, and the series may have further members that aren't given here. A pair of members is compared in the methods that have both. The methods disagree on it if two put it in opposite orders, each by more than any stated margin, and it's otherwise too close to tell if one is within that margin. Signs are counted likewise. A percentage is null where the mean size is within the margin. Agreement between methods doesn't show that they're right.", "quantities": [{"quantity": "the barrier from the lowest earlier minimum on the surface to the saddle, in eV", "methods_and_checks": ["Plane-wave PAW DFT on slabs in the DFT code, with no zero-point terms. A learned potential proposed the structures, r²SCAN+rVV10 converged them, and any other method is a single point on those. This sort of step missed our check against measurements. Against 6 measured barriers to the desorption of H₂ from Si, Ge and diamond, and of HCl and HBr from Ge, with zero-point terms added and the lowest of our mechanisms for each, r²SCAN+rVV10 was off by 0.33 eV on average (15% of their mean size), and too high in 4. On the same structures the error was 0.34 eV (15%) in HSE06-D3(BJ), 0.43 eV (19%) in rev-vdW-DF2, 0.49 eV (21%) in RPBE. Of 8 differences over 0.3 eV between those cases, r²SCAN+rVV10 had the right sign in 8, and was off by 0.63 eV (39%) on average. Most of the references rest on desorption peaks with an assumed prefactor, and are uncertain by about 15%. The largest misses, on diamond, are each for one mechanism. RPBE has no dispersion term, so can put a state that dispersion binds, as it does a large adsorbed molecule, far too high. The methods' agreement is therefore also counted without it."], "members": [{"member": "at neighbouring atoms of two dimers in one row (Si–H and Si–H)", "note": "Its own record lists a doubt. In one of its states a bare dimer is flat, and the methods disagree on what that costs.", "r²SCAN+rVV10": 2.26, "HSE06-D3(BJ)": 2.22, "rev-vdW-DF2": 2.01, "RPBE": 2.05}, {"member": "at the two atoms of one dimer (Si–H and Si–H)", "r²SCAN+rVV10": 2.46, "HSE06-D3(BJ)": 2.43, "rev-vdW-DF2": 2.31, "RPBE": 2.31}], "agreement": {"margin": 0.03, "all methods but RPBE": {"on_each_member's_sign": {"agree": 2, "disagree": 0}, "on_each_pair's_order": {"agree": 1, "disagree": 0}}, "all methods": {"on_each_member's_sign": {"agree": 2, "disagree": 0}, "on_each_pair's_order": {"agree": 1, "disagree": 0}}, "HSE06-D3(BJ) against r²SCAN+rVV10": {"on_each_member's_sign": {"agree": 2, "disagree": 0}, "on_each_pair's_order": {"agree": 1, "disagree": 0}, "mean_difference": -0.035, "mean_absolute_difference_as_percent_of_the_mean_size": 1.5, "mean_absolute_difference_in_changes_between_members_as_percent_of_their_mean_size": 5.0}, "rev-vdW-DF2 against r²SCAN+rVV10": {"on_each_member's_sign": {"agree": 2, "disagree": 0}, "on_each_pair's_order": {"agree": 1, "disagree": 0}, "mean_difference": -0.2, "mean_absolute_difference_as_percent_of_the_mean_size": 8.5, "mean_absolute_difference_in_changes_between_members_as_percent_of_their_mean_size": 50.0}, "RPBE against r²SCAN+rVV10": {"on_each_member's_sign": {"agree": 2, "disagree": 0}, "on_each_pair's_order": {"agree": 1, "disagree": 0}, "mean_difference": -0.18, "mean_absolute_difference_as_percent_of_the_mean_size": 7.6, "mean_absolute_difference_in_changes_between_members_as_percent_of_their_mean_size": 30.0}}}, {"quantity": "the largest rise on the whole way from the reactants to the products, any desorption included, in eV", "methods_and_checks": ["Plane-wave PAW DFT on slabs in the DFT code, with no zero-point terms. A learned potential proposed the structures, r²SCAN+rVV10 converged them, and any other method is a single point on those. This sort of step missed our check against measurements. Against 6 measured barriers to the desorption of H₂ from Si, Ge and diamond, and of HCl and HBr from Ge, with zero-point terms added and the lowest of our mechanisms for each, r²SCAN+rVV10 was off by 0.33 eV on average (15% of their mean size), and too high in 4. On the same structures the error was 0.34 eV (15%) in HSE06-D3(BJ), 0.43 eV (19%) in rev-vdW-DF2, 0.49 eV (21%) in RPBE. Of 8 differences over 0.3 eV between those cases, r²SCAN+rVV10 had the right sign in 8, and was off by 0.63 eV (39%) on average. Most of the references rest on desorption peaks with an assumed prefactor, and are uncertain by about 15%. The largest misses, on diamond, are each for one mechanism. RPBE has no dispersion term, so can put a state that dispersion binds, as it does a large adsorbed molecule, far too high. The methods' agreement is therefore also counted without it."], "members": [{"member": "at neighbouring atoms of two dimers in one row (Si–H and Si–H)", "note": "Its own record lists a doubt. In one of its states a bare dimer is flat, and the methods disagree on what that costs.", "r²SCAN+rVV10": 2.26, "HSE06-D3(BJ)": 2.22, "rev-vdW-DF2": 2.01, "RPBE": 2.05}, {"member": "at the two atoms of one dimer (Si–H and Si–H)", "r²SCAN+rVV10": 2.46, "HSE06-D3(BJ)": 2.43, "rev-vdW-DF2": 2.31, "RPBE": 2.31}], "agreement": {"margin": 0.03, "all methods but RPBE": {"on_each_member's_sign": {"agree": 2, "disagree": 0}, "on_each_pair's_order": {"agree": 1, "disagree": 0}}, "all methods": {"on_each_member's_sign": {"agree": 2, "disagree": 0}, "on_each_pair's_order": {"agree": 1, "disagree": 0}}, "HSE06-D3(BJ) against r²SCAN+rVV10": {"on_each_member's_sign": {"agree": 2, "disagree": 0}, "on_each_pair's_order": {"agree": 1, "disagree": 0}, "mean_difference": -0.035, "mean_absolute_difference_as_percent_of_the_mean_size": 1.5, "mean_absolute_difference_in_changes_between_members_as_percent_of_their_mean_size": 5.0}, "rev-vdW-DF2 against r²SCAN+rVV10": {"on_each_member's_sign": {"agree": 2, "disagree": 0}, "on_each_pair's_order": {"agree": 1, "disagree": 0}, "mean_difference": -0.2, "mean_absolute_difference_as_percent_of_the_mean_size": 8.5, "mean_absolute_difference_in_changes_between_members_as_percent_of_their_mean_size": 50.0}, "RPBE against r²SCAN+rVV10": {"on_each_member's_sign": {"agree": 2, "disagree": 0}, "on_each_pair's_order": {"agree": 1, "disagree": 0}, "mean_difference": -0.18, "mean_absolute_difference_as_percent_of_the_mean_size": 7.6, "mean_absolute_difference_in_changes_between_members_as_percent_of_their_mean_size": 30.0}}}, {"quantity": "the reaction energy, in eV", "methods_and_checks": ["Plane-wave PAW DFT on slabs in the DFT code, with no zero-point terms. A learned potential proposed the structures, r²SCAN+rVV10 converged them, and any other method is a single point on those. This sort of step missed our check against measurements. Against 6 measured barriers to the desorption of H₂ from Si, Ge and diamond, and of HCl and HBr from Ge, with zero-point terms added and the lowest of our mechanisms for each, r²SCAN+rVV10 was off by 0.33 eV on average (15% of their mean size), and too high in 4. On the same structures the error was 0.34 eV (15%) in HSE06-D3(BJ), 0.43 eV (19%) in rev-vdW-DF2, 0.49 eV (21%) in RPBE. Of 8 differences over 0.3 eV between those cases, r²SCAN+rVV10 had the right sign in 8, and was off by 0.63 eV (39%) on average. Most of the references rest on desorption peaks with an assumed prefactor, and are uncertain by about 15%. The largest misses, on diamond, are each for one mechanism. RPBE has no dispersion term, so can put a state that dispersion binds, as it does a large adsorbed molecule, far too high. The methods' agreement is therefore also counted without it."], "members": [{"member": "at neighbouring atoms of two dimers in one row (Si–H and Si–H)", "note": "Its own record lists a doubt. In one of its states a bare dimer is flat, and the methods disagree on what that costs.", "r²SCAN+rVV10": 1.95, "HSE06-D3(BJ)": 1.84, "rev-vdW-DF2": 1.49, "RPBE": 1.35}, {"member": "at the two atoms of one dimer (Si–H and Si–H)", "r²SCAN+rVV10": 2.07, "HSE06-D3(BJ)": 2.02, "rev-vdW-DF2": 1.79, "RPBE": 1.65}], "agreement": {"margin": 0.03, "all methods but RPBE": {"on_each_member's_sign": {"agree": 2, "disagree": 0}, "on_each_pair's_order": {"agree": 1, "disagree": 0}}, "all methods": {"on_each_member's_sign": {"agree": 2, "disagree": 0}, "on_each_pair's_order": {"agree": 1, "disagree": 0}}, "HSE06-D3(BJ) against r²SCAN+rVV10": {"on_each_member's_sign": {"agree": 2, "disagree": 0}, "on_each_pair's_order": {"agree": 1, "disagree": 0}, "mean_difference": -0.08, "mean_absolute_difference_as_percent_of_the_mean_size": 4.0, "mean_absolute_difference_in_changes_between_members_as_percent_of_their_mean_size": 50.0}, "rev-vdW-DF2 against r²SCAN+rVV10": {"on_each_member's_sign": {"agree": 2, "disagree": 0}, "on_each_pair's_order": {"agree": 1, "disagree": 0}, "mean_difference": -0.37, "mean_absolute_difference_as_percent_of_the_mean_size": 18.4, "mean_absolute_difference_in_changes_between_members_as_percent_of_their_mean_size": 150.0}, "RPBE against r²SCAN+rVV10": {"on_each_member's_sign": {"agree": 2, "disagree": 0}, "on_each_pair's_order": {"agree": 1, "disagree": 0}, "mean_difference": -0.51, "mean_absolute_difference_as_percent_of_the_mean_size": 25.4, "mean_absolute_difference_in_changes_between_members_as_percent_of_their_mean_size": 150.0}}}]}